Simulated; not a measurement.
{"formula": "CePtSi2", "space_group": "Cmcm", "property": "a calculation that gave no result", "of": {"calculation": "magnetocrystalline anisotropy", "settings": {"functional": "r2SCAN", "self-consistent": false}}, "method": {"name": "magnetocrystalline anisotropy, for the crystal as relaxed in r²SCAN", "program": "dft"}, "notes": ["The remaining notes are on the crystal's structure and ground state.", "r²SCAN leaves the 4f electron of trivalent Ce at the Fermi level, which can make an insulator a metal. A partly filled 4f shell has several states in r²SCAN, and a calculation can end in one that is up to 0.1 eV per atom above the lowest.", "r²SCAN can give a metal moments that are too large, or that the real one lacks, and can choose the wrong order."], "structure": {"cell": {"a": 4.294, "b": 16.749, "c": 4.235}, "sites": [["Ce", "4c", 0, 0.1043, 0.25], ["Pt", "4c", 0, 0.3201, 0.25], ["Si", "4c", 0, 0.4643, 0.25], ["Si", "4c", 0, 0.7509, 0.25]], "relaxed_in": "r²SCAN", "starting_structure": "a measured one from the Crystallography Open Database"}, "ground_state": {"method": "r²SCAN", "program": "dft", "energy_above_hull_meV_per_atom": 0, "magnetic_order": "antiferromagnetic"}, "notes_on_the_results": {"notes": ["The anisotropy is not settled, since the spins' response to spin–orbit coupling could not be solved."]}, "run_times": {"this_calculation": ["r²SCAN single point with force-theorem magnetic anisotropy, stopped by an error (16 atoms, 144 k-points, spin-polarised): 6.8 min on 16 vCPUs (AMD EPYC)."]}}